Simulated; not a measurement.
{"formula": "Sm3FeO6", "space_group": "Cmc2_1", "property": "Bader charges", "method": {"name": "r²SCAN+U (U = 2.5 eV on Fe), with Bader's analysis of the density", "program": "our DFT code", "known_error": "In our tests on ten compounds of lanthanides with 4f in the core, our DFT code's charge on the lanthanide was 0.03 to 0.08 e higher than VASP's, and no other element's differed by more."}, "notes": ["A Bader charge is not an oxidation state: in a salt it's usually smaller, and in an alloy it also counts how the atoms share the space.", "Our own script averages the atoms' charges, and gives any maximum of the density on a bond between two like atoms of a non-metal or metalloid to those atoms.", "The remaining notes are on the crystal's structure and ground state.", "Sm is calculated as trivalent, with its 4f electrons held in the core, so their moment and levels are left out. Its PAW file is pslibrary's, regenerated with an added f projector that was set by agreement with VASP.", "Sm's empty 4f level may really lie below the conduction band, and narrow the gap.", "In our tests on oxides, the gap in r²SCAN with a U missed measured ones by 0.5 eV on average, and was about as often too wide as too narrow.", "r²SCAN+U can choose the wrong magnetic order, or give one to a crystal that really has none."], "values": {"mean_charges_e": {"Sm": 2.19, "Fe": 1.73, "O": -1.38}, "mean_basin_volumes_Å3": {"Sm": 15.4, "Fe": 10.2, "O": 14.5}}, "structure": {"cell": {"a": 9.068, "b": 11.37, "c": 5.557}, "sites": [["Sm", "4a", 0, 0.1033, 0], ["Sm", "8b", 0.1926, 0.3943, 0.0454], ["Fe", "4a", 0, 0.308, 0.5762], ["O", "4a", 0, 0.2837, 0.2403], ["O", "4a", 0, 0.46, 0.7211], ["O", "8b", 0.156, 0.2382, 0.7513], ["O", "8b", 0.1601, 0.0143, 0.2735]], "relaxed_in": "r²SCAN+U (U = 2.5 eV on Fe)", "starting_structure": "a calculated one from the Materials Project"}, "ground_state": {"method": "r²SCAN+U", "program": "our DFT code", "energy_above_hull_meV_per_atom": 9, "magnetic_order_without_4f_moments": "ferromagnetic"}, "run_times": {"this_property": ["Our DFT code, r²SCAN+U single point with Bader charges (20 atoms, 128 k-points, spin-polarised): 94 s on 16 vCPUs (AMD EPYC)."]}}